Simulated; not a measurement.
{"formula": "BaSn(SO4)2", "space_group": "P-3", "property": "infrared spectrum", "method": {"name": "r²SCAN, from the harmonic vibrations at Γ and the Born charges", "program": "dft", "known_error": "In our tests of r²SCAN on 200 measured infrared and Raman lines of 41 crystals, half of the frequencies were within 1.6% and nine in ten within 7%, soft ones worst, but no intensity was compared with a measurement."}, "notes": ["By symmetry, the optical modes are 5Ag + 5Eg, seen in Raman spectra alone; and 6Au + 6Eu, seen in infrared spectra alone.", "Only a few kinds of bond are examined in naming a mode's motion, so it may also stretch others.", "The lines are at their harmonic, transverse frequencies, and a negative one is imaginary. Stability away from Γ wasn't calculated. Intensities are areas, averaged over directions and for a mole of the formula as it's written. A relative one has the largest as 100, and is null where symmetry forbids the line. Brackets give the direction of the field that is absorbed. Only the main shares of the kinetic energy are given.", "The values leave out spin–orbit coupling.", "The remaining notes are on the crystal's structure and ground state.", "The gap in r²SCAN is typically 20 to 30% too narrow, by our tests."], "caution": "Some of these results are doubtful; see the notes after them.", "values": {"infrared_active_lines": 12, "strongest_line_cm-1": 1042, "its_intensity_km_per_mol": 5892, "total_intensity_km_per_mol": 9738, "highest_polar_longitudinal_frequency_cm-1": 1170, "lines": [{"frequency_cm-1": -18, "symmetry": "Eu (⊥ c)", "relative_intensity": 2, "raman_active": false, "kinetic_energy": "O 90%", "motion": "turns SO₄ groups"}, {"frequency_cm-1": 69, "symmetry": "Eu (⊥ c)", "relative_intensity": 0, "raman_active": false, "kinetic_energy": "Sn 48%, Ba 43%"}, {"frequency_cm-1": 88, "symmetry": "Eg", "relative_intensity": null, "raman_active": true, "kinetic_energy": "O 80%, S 20%", "motion": "shifts SO₄ groups"}, {"frequency_cm-1": 92, "symmetry": "Au (∥ c)", "relative_intensity": 9, "raman_active": false, "kinetic_energy": "O 39%, Ba 34%, S 17%", "motion": "shifts SO₄ groups"}, {"frequency_cm-1": 109, "symmetry": "Au (∥ c)", "relative_intensity": 0, "raman_active": false, "kinetic_energy": "O 83%", "motion": "turns SO₄ groups"}, {"frequency_cm-1": 114, "symmetry": "Eu (⊥ c)", "relative_intensity": 12, "raman_active": false, "kinetic_energy": "O 43%, Ba 25%, Sn 17%", "motion": "shifts SO₄ groups"}, {"frequency_cm-1": 120, "symmetry": "Ag", "relative_intensity": null, "raman_active": true, "kinetic_energy": "O 87%", "motion": "turns SO₄ groups"}, {"frequency_cm-1": 168, "symmetry": "Au (∥ c)", "relative_intensity": 2, "raman_active": false, "kinetic_energy": "Sn 51%, Ba 31%, O 18%"}, {"frequency_cm-1": 170, "symmetry": "Eg", "relative_intensity": null, "raman_active": true, "kinetic_energy": "O 89%", "motion": "turns SO₄ groups"}, {"frequency_cm-1": 204, "symmetry": "Ag", "relative_intensity": null, "raman_active": true, "kinetic_energy": "O 76%, S 24%", "motion": "shifts SO₄ groups"}, {"frequency_cm-1": 429, "symmetry": "Eu (⊥ c)", "relative_intensity": 0, "raman_active": false, "kinetic_energy": "O 100%", "motion": "bends SO₄ groups"}, {"frequency_cm-1": 440, "symmetry": "Eg", "relative_intensity": null, "raman_active": true, "kinetic_energy": "O 100%", "motion": "bends SO₄ groups"}, {"frequency_cm-1": 592, "symmetry": "Au (∥ c)", "relative_intensity": 3, "raman_active": false, "kinetic_energy": "O 77%, S 23%", "motion": "bends SO₄ groups"}, {"frequency_cm-1": 602, "symmetry": "Eu (⊥ c)", "relative_intensity": 5, "raman_active": false, "kinetic_energy": "O 76%, S 24%", "motion": "bends SO₄ groups"}, {"frequency_cm-1": 605, "symmetry": "Ag", "relative_intensity": null, "raman_active": true, "kinetic_energy": "O 83%, S 17%", "motion": "bends SO₄ groups"}, {"frequency_cm-1": 607, "symmetry": "Eg", "relative_intensity": null, "raman_active": true, "kinetic_energy": "O 76%, S 24%", "motion": "bends SO₄ groups"}, {"frequency_cm-1": 973, "symmetry": "Au (∥ c)", "relative_intensity": 2, "raman_active": false, "kinetic_energy": "O 99%", "motion": "stretches S–O symmetrically"}, {"frequency_cm-1": 980, "symmetry": "Ag", "relative_intensity": null, "raman_active": true, "kinetic_energy": "O 100%", "motion": "stretches S–O symmetrically"}, {"frequency_cm-1": 1042, "symmetry": "Eu (⊥ c)", "relative_intensity": 100, "raman_active": false, "kinetic_energy": "O 54%, S 46%", "motion": "stretches S–O antisymmetrically"}, {"frequency_cm-1": 1073, "symmetry": "Eg", "relative_intensity": null, "raman_active": true, "kinetic_energy": "O 56%, S 44%", "motion": "stretches S–O antisymmetrically"}, {"frequency_cm-1": 1096, "symmetry": "Au (∥ c)", "relative_intensity": 30, "raman_active": false, "kinetic_energy": "O 55%, S 45%", "motion": "stretches S–O antisymmetrically"}, {"frequency_cm-1": 1165, "symmetry": "Ag", "relative_intensity": null, "raman_active": true, "kinetic_energy": "O 55%, S 45%", "motion": "stretches S–O antisymmetrically"}]}, "structure": {"cell": {"a": 5.154, "c": 8.264}, "sites": [["Ba", "1a", 0, 0, 0], ["Sn", "1b", 0, 0, 0.5], ["S", "2d", "1/3", "2/3", 0.2274], ["O", "2d", "1/3", "2/3", 0.0482], ["O", "6g", 0.0926, 0.3704, 0.2849]], "relaxed_in": "r²SCAN", "starting_structure": "a calculated one from the Alexandria database"}, "ground_state": {"method": "r²SCAN", "program": "dft", "energy_above_hull_meV_per_atom": 91, "magnetic_order": "none"}, "notes_on_the_results": {"notes": ["The Born charges, as means over directions and each element's atoms, are 2.74 for Ba, 3.49 for Sn, 4.05 for S and −1.79 for O. A line's dipole needn't follow from the mean Born charges, since their principal values run from 2.96 to 4.54 for Sn and from −3.37 to −0.91 for O.", "The lowest vibration at Γ, at 18i cm⁻¹, is too near zero to tell whether the crystal would distort."]}, "run_times": {"this_property": ["r²SCAN DFPT Γ-point phonons, permittivity and Born charges with their ground state (12 atoms, 48 k-points, further k-points of its own for the field's response): 27 s on 16 vCPUs (Intel Xeon)."]}}